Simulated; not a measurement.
{"formula": "CoInGa2O6", "space_group": "C2/c", "property": "electric field gradients and quadrupole couplings", "method": {"name": "r²SCAN+U (U = 2.3 eV on Co)", "program": "dft", "known_error": "In our tests on 74 crystals, none a known magnet or with a U, 83 quadrupole couplings lay typically 10% from the measured ones, but small ones can be far off, and in four salts with nearly degenerate d orbitals Fe's Mössbauer splittings were mostly 1.6 to 3 times too large."}, "notes": ["The gradients are for atoms at rest. Vzz is the tensor's principal value of largest size. A coupling is the size of eQVzz/h, for the isotope's tabulated quadrupole moment Q (Stone, IAEA, INDC(NDS)-0833, 2021). A site's number counts its element's sites in the structure's order.", "Spin–orbit coupling is left out, which can move the gradients at and beside In. In our tests it moved some heavy elements' by next to nothing, and Bi's in Bi₂Se₃ by over half.", "The gradients are those of the magnetic state, whose order, uneven filling of the orbitals or slight distortion can give a site a gradient or an asymmetry that the structure's symmetry forbids. Where it makes a site's atoms differ, the largest is given. An NQR line leaves out the hyperfine field of that order, which would split it.", "The remaining notes are on the crystal's structure and ground state.", "In our tests on oxides, the gap in r²SCAN with a U missed measured ones by 0.5 eV on average, and was about as often too wide as too narrow.", "r²SCAN+U can choose the wrong magnetic order, or give one to a crystal that really has none."], "caution": "The crystal's structure or ground state is in some doubt; see the notes after the results.", "values": {"sites": {"Co": {"Vzz_1e21_V_per_m2": 11.4, "asymmetry": 0.15, "isotope": "59Co", "quadrupole_coupling_size_MHz": 116, "highest_NQR_line_MHz": 24.8}, "In": {"Vzz_1e21_V_per_m2": 6.38, "asymmetry": 0.14, "isotope": "115In", "quadrupole_coupling_size_MHz": 119, "highest_NQR_line_MHz": 19.8}, "Ga": {"Vzz_1e21_V_per_m2": -2.87, "asymmetry": 0.37, "Vzz_axis": "at 33° to its shortest bond (to O)", "isotope": "69Ga", "quadrupole_coupling_size_MHz": 11.9, "highest_NQR_line_MHz": 6.07}, "O1": {"Vzz_1e21_V_per_m2": -6.91, "asymmetry": 0.76, "isotope": "17O", "quadrupole_coupling_size_MHz": 4.28, "highest_NQR_line_MHz": 1.18}, "O2": {"Vzz_1e21_V_per_m2": 4.12, "asymmetry": 0.38, "isotope": "17O", "quadrupole_coupling_size_MHz": 2.55, "highest_NQR_line_MHz": 0.745}, "O3": {"Vzz_1e21_V_per_m2": -9.56, "asymmetry": 0.29, "isotope": "17O", "quadrupole_coupling_size_MHz": 5.92, "highest_NQR_line_MHz": 1.75}}}, "structure": {"cell": {"a": 9.642, "b": 9.2, "c": 5.286, "beta": 100.14}, "sites": [["Co", "4e", 0, 0.2225, 0.25], ["In", "4e", 0, 0.5932, 0.25], ["Ga", "8f", 0.1867, 0.0895, 0.7958], ["O", "8f", 0.1072, 0.2377, 0.5863], ["O", "8f", 0.1171, 0.4059, 0.1358], ["O", "8f", 0.1358, 0.0814, 0.1183]], "relaxed_in": "r²SCAN+U (U = 2.3 eV on Co)", "starting_structure": "a calculated one from the Alexandria database"}, "ground_state": {"method": "r²SCAN+U", "program": "dft", "energy_above_hull_meV_per_atom": 75, "magnetic_order": "antiferromagnetic", "kind_of_order_is_decided_in_this_method": false}, "notes_on_the_results": {"notes": ["By Löwdin's projections, Ga's p orbital along the axis of Vzz holds 0.43 electrons, and the two across it 0.42 each on average. These counts move charge from anions to cations, so they compare only between sites with like neighbours, and to about 0.03 electron. In our tests an imbalance of under 0.2 electron followed the gradient poorly.", "The remaining notes are on the crystal's structure and ground state.", "The electrons with a U may settle in several states, and this is the lowest that a search found in this cell."]}, "run_times": {"this_property": ["r²SCAN+U single point with electric field gradients (40 atoms, 96 k-points, spin-polarised): 71 s on 16 vCPUs (AMD EPYC).", "r²SCAN+U single point (40 atoms, 96 k-points, spin-polarised): 1.9 min on 16 vCPUs (AMD EPYC).", "Together these used 49 vCPU-minutes."]}}